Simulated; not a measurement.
{"formula": "Hf9Mo4Co", "space_group": "P6_3/mmc", "property": "Bader charges", "method": {"name": "r²SCAN, with Bader's analysis of the density", "program": "our DFT code", "known_error": "In our tests on over 100 crystals, our DFT code's and VASP's mean charges of an element differed by 0.01 e in the median, and by about 0.3 e at most, in perchlorates, where our DFT code's match a calculation with all the electrons."}, "notes": ["Sites are numbered by element in the order of the structure's list, and are given only where an element's atoms differ by 0.05 e or more.", "A Bader charge is not an oxidation state: in a salt it's usually smaller, and in an alloy it also counts how the atoms share the space.", "Our own script averages the atoms' charges, and gives any maximum of the density on a bond between two like atoms of a non-metal or metalloid to those atoms.", "Electrons between the atoms, as in an electride, count as an atom's unless the density has a maximum there.", "The values leave out spin–orbit coupling."], "structure": {"cell": {"a": 8.665, "c": 8.383}, "sites": [["Hf", "6h", 0.5421, 0.0842, 0.25], ["Hf", "12k", 0.202, 0.404, 0.0592], ["Mo", "2a", 0, 0, 0], ["Mo", "6h", 0.8888, 0.7776, 0.25], ["Co", "2c", "1/3", "2/3", 0.25]], "relaxed_in": "r²SCAN", "starting_structure": "a calculated one from the Materials Project"}, "values": {"mean_charges_e": {"Hf": 0.84, "Mo": -1.3, "Co": -2.39}, "charges_of_unlike_sites_e": {"Hf1": 0.6, "Hf2": 0.97, "Mo1": -0.66, "Mo2": -1.51}, "mean_basin_volumes_Å3": {"Hf": 18.1, "Mo": 22.1, "Co": 21.5}}, "ground_state": {"method": "r²SCAN", "program": "our DFT code", "energy_above_hull_meV_per_atom": 0, "magnetic_order": "none"}, "run_times": {"this_property": ["Our DFT code, r²SCAN single point with Bader charges (28 atoms, 6×6×6 k-mesh): 96 s on 16 vCPUs (AMD EPYC)."]}}